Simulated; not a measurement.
{"formula": "Hf2Pd", "space_group": "I4/mmm", "property": "electric field gradients and quadrupole couplings", "method": {"name": "r²SCAN", "program": "dft", "known_error": "In our tests on 74 crystals, 83 quadrupole couplings of various elements lay typically 10% from the measured ones, and within 25% four times in five, though small ones can be far off."}, "notes": ["The gradients are for atoms at rest. Vzz is the tensor's principal value of largest size. A coupling is the size of eQVzz/h, for the isotope's tabulated quadrupole moment Q (Stone, IAEA, INDC(NDS)-0833, 2021).", "Spin–orbit coupling is left out, which can move the gradients at and beside Hf. In our tests it moved some heavy elements' by next to nothing, and Bi's in Bi₂Se₃ by over half."], "values": {"sites": {"Hf": {"Vzz_1e21_V_per_m2": 7.99, "asymmetry": 0.0, "Vzz_axis": "along c", "isotope": "177Hf", "quadrupole_coupling_size_MHz": 651, "highest_NQR_line_MHz": 139}, "Pd": {"Vzz_1e21_V_per_m2": null}}}, "structure": {"cell": {"a": 3.267, "c": 10.831}, "sites": [["Hf", "4e", 0, 0, 0.3419], ["Pd", "2a", 0, 0, 0]], "relaxed_in": "r²SCAN", "starting_structure": "a measured one from the Crystallography Open Database"}, "ground_state": {"method": "r²SCAN", "program": "dft", "energy_above_hull_meV_per_atom": 0, "magnetic_order": "none"}, "notes_on_the_results": {"notes": ["In 10²¹ V/m², Vzz comes out as −6.18 (asymmetry 0.00) at Pd. That isn't given as a value, since it's what is left of large parts that cancel, on which our codes have disagreed."]}, "run_times": {"this_property": ["r²SCAN single point with electric field gradients (3 atoms, 18,432 k-points): 17 s on 16 vCPUs (AMD EPYC).", "r²SCAN single point with electric field gradients (3 atoms, 7,776 k-points): 33 s on 4 vCPUs (Intel Xeon).", "Together these used 6.7 vCPU-minutes."]}}